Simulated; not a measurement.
{"formula": "Cs2Mo4O13", "space_group": "P-1", "property": "band gap", "method": {"name": "HSE06, without phonons or spin–orbit coupling, but for the values that name the coupling", "program": "dft"}, "notes": ["HSE06's band edges were sought on its k-mesh, at points where the ground state's bands lie at or near their edges, and where its own levels pointed to a narrower gap. So a place that symmetry doesn't fix is usually taken from those bands, and is only rough.", "Coordinates of k are in the reciprocal axes of the conventional cell."], "structure": {"cell": {"a": 8.457, "b": 8.734, "c": 10.479, "alpha": 106.52, "beta": 103.52, "gamma": 109.4}, "sites": [["Cs", "2i", 0.0767, 0.1257, 0.3046], ["Cs", "2i", 0.3518, 0.8078, 0.5845], ["Mo", "2i", 0.1213, 0.4387, 0.7328], ["Mo", "2i", 0.1486, 0.7125, 0.0511], ["Mo", "2i", 0.4643, 0.2852, 0.965], ["Mo", "2i", 0.4963, 0.5815, 0.2866], ["O", "2i", 0.0035, 0.7818, 0.3725], ["O", "2i", 0.0129, 0.5416, 0.6567], ["O", "2i", 0.0148, 0.7781, 0.9539], ["O", "2i", 0.0183, 0.4318, 0.8859], ["O", "2i", 0.2754, 0.8971, 0.2058], ["O", "2i", 0.2987, 0.7003, 0.9316], ["O", "2i", 0.3115, 0.4921, 0.6647], ["O", "2i", 0.3498, 0.0679, 0.8534], ["O", "2i", 0.3504, 0.3963, 0.872], ["O", "2i", 0.3508, 0.4845, 0.3586], ["O", "2i", 0.3594, 0.6173, 0.138], ["O", "2i", 0.3864, 0.2027, 0.5902], ["O", "2i", 0.392, 0.3068, 0.1094]], "relaxed_in": "r²SCAN", "starting_structure": "a calculated one from the Materials Project"}, "values": {"band_gap_eV": 4.62, "gap_type": "direct", "valence_top_at": "near k = (0.28, −0.05, 0.3)", "conduction_bottom_at": "near k = (0.28, −0.05, 0.3)", "least_direct_gap_eV": 4.62, "band_gap_with_spin_orbit_eV": 4.61}, "ground_state": {"method": "r²SCAN", "program": "dft", "energy_above_hull_meV_per_atom": 3, "band_gap_eV": 3.53, "magnetic_order": "none"}, "notes_on_the_results": {"notes": ["The valence bands are as high at the zone-boundary point k = (0, 0, 0.5), to within 0.01 eV.", "The gap with spin–orbit coupling is HSE06's, less the 0.01 eV that the coupling takes from the gap in r²SCAN on this structure."], "on_the_method": {"known_error": "In our tests on 35 oxides of early transition metals to which it gave over 4 eV, HSE06's gap was always wider than the measured one, mostly an edge of absorption, by 1.0 eV on average."}}, "run_times": {"this_property": ["HSE06 single point with band energies (38 atoms, 12 k-points, bands at 8 k-points): 41 s on 32 vCPUs (AMD EPYC).", "r²SCAN+SOC single point with band energies (38 atoms, 18 k-points, with a search for the band edges over many further k-points): 48 s on 16 vCPUs (AMD EPYC).", "Together these used 35 vCPU-minutes.", "Of these, the runs added for a study of the band edges with spin–orbit coupling (methods run: r²SCAN+SOC) used 13 vCPU-minutes.", "A calculation may also rest on runs that weren't added for it."]}}